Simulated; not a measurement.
{"material": "amorphous Y₀.₈Si₀.₂O₁.₆ on InGaSb₂", "family": "amorphous insulators on silicon, germanium and other cubic channels", "design": {"channel": "InGaSb2", "host": "Y", "guest": "Si", "share": 0.2, "nitrogen": 0}, "what": "one periodic stack of amorphous Y₀.₈Si₀.₂O₁.₆ and InGaSb₂(001), with two interfaces", "formula": "Ga24In24Y52O116Sb40Si13", "method": "A stack is periodic, with two abrupt interfaces on InGaSb₂(001), and has no native oxide, interlayer, hydrogen or fixed charge. Both of the channel's faces end in Ga and In. The insulator has just enough extra anions to take the electrons of the faces' cut bonds. The channel is an unstrained, ordered cell of eight atoms, and not a random alloy. The insulator was melted and quenched between the faces by the learned potential PET-MAD, with every mass set to 25 u, under restraints that keep the channel whole, its back bonds free of anions, the anions apart and the film unpolarised. Then r²SCAN relaxed it for up to about eight steps at one k-point, with the channel's inner planes held, and lined up the two sides by the potentials at their atoms. The insulator's edges are medians over 6 cells of the glass alone, which PET-MAD quenched and r²SCAN relaxed. They are from PBE0 with 1/ε∞ of exact exchange, in one snapshot of PET-MAD's zero-point and 300 K vibrations. The channel's edges are HSE06's at r²SCAN's lattice, with the valence edge raised as spin–orbit coupling raises r²SCAN's. The code is our DFT code, but for the channel's lattice and spin–orbit shift and the glass's ε∞, which are VASP's.", "check_against_measurements": {"summary": "This method failed its check, against internal photoemission from one group on 12 channels and photoemission from seven groups on silicon. Between channels, a change in the insulator's conduction edge over the channel's valence edge was 0.68 eV off (root mean square), where 0.5 was allowed and predicting no change gives 0.70. A change of insulator was 0.69 eV off for electrons, against 0.64, and 0.87 for holes, against 0.92. Without silica, both were about twice as far off as predicting no change. Against internal photoemission, the conduction edges of insulators other than silica lay 0.5 eV too low on silicon, on average, and 0.5 eV too high on germanium. Barriers for holes were 0.7 eV too high on average, and Al₂O₃'s and HfO₂'s on silicon 0.9 to 2.3 eV too high. Nine of the alloy channels weren't compared, SiGe among them. The channel's gap, which the barrier for electrons subtracts, is unchecked, as are the density, the permittivity and the bonds.", "properties": {}}, "caveats": ["The potential feels no long-range field, and it sets where the ions near the interface end up, and so the interface's dipole. Melting eight pairs again in r²SCAN moved their mean barriers by up to 0.7 eV, and the standard errors leave that out.", "A stack has a gap if r²SCAN gives it over 0.3 eV at its one k-point. The others are averaged in, and the mean is unsound if they are the majority.", "By our own rule, a cell is partly crystallised if its cations' strongest Bragg peak is over half a perfect crystal's. Glassy ones have 0.15 to 0.4 of it, and some lie between.", "The hybrid's gaps of these glasses can miss those of real films by about 2 eV either way. Silica's is 9.9 eV against a measured 8.9 (Afanas'ev and Stesmans, 2000)."], "caution": "Some of these results are doubtful; see the notes after them.", "this_stack": {"electron_barrier_ev": 3.16, "hole_barrier_ev": 2.99, "r2scan_gap_at_one_k_point_ev": 1.092}, "mean_of_all_stacks": {"electron_barrier_ev": 3.152, "hole_barrier_ev": 2.999, "percent_with_a_gap": 100.0}, "partly_crystallised": false, "strongest_bragg_peak_of_the_cations": 0.153, "mean_atom_of_the_channel_faces": {"bonds_to_insulator_anions": 2.125, "bonds_to_insulator_cations": 0.0, "bonds_along_the_face": 0.0, "share_with_under_four_bonds": 0.0}, "largest_force_left_ev_angstrom": 0.343, "quench_ps": 13.8, "structure_from_learned_potential": {"lattice_angstrom": [[12.697, 0.0, 0.0], [0.0, 12.697, 0.0], [0.0, 0.0, 34.258]], "sites_fractional": [["Ga", 0.9977, 0.9788, 0.4486], ["In", 0.2953, 0.288, 0.4602], ["Ga", 0.0316, 0.5423, 0.474], ["In", 0.2146, 0.7368, 0.4742], ["Ga", 0.548, 0.0505, 0.4672], ["In", 0.7298, 0.2493, 0.4636], ["Ga", 0.4802, 0.4976, 0.468], ["In", 0.7805, 0.7816, 0.4498], ["Sb", 0.1114, 0.3798, 0.4248], ["Sb", 0.4063, 0.1385, 0.417], ["Sb", 0.1319, 0.8642, 0.4111], ["Sb", 0.3758, 0.6372, 0.4237], ["Sb", 0.6088, 0.3846, 0.4171], ["Sb", 0.8818, 0.1358, 0.4159], ["Sb", 0.6077, 0.8852, 0.4196], ["Sb", 0.9055, 0.6289, 0.4143], ["Ga", 0.0048, 0.2565, 0.3718], ["In", 0.2611, 0.0098, 0.3716], ["Ga", 0.0051, 0.7545, 0.3663], ["In", 0.2492, 0.5031, 0.3751], ["Ga", 0.5079, 0.2581, 0.3677], ["In", 0.7493, 0.0028, 0.3718], ["Ga", 0.4959, 0.7497, 0.373], ["In", 0.7554, 0.5048, 0.3717], ["Sb", 0.1164, 0.125, 0.3243], ["Sb", 0.3836, 0.375, 0.3243], ["Sb", 0.1164, 0.625, 0.3243], ["Sb", 0.3836, 0.875, 0.3243], ["Sb", 0.6164, 0.125, 0.3243], ["Sb", 0.8836, 0.375, 0.3243], ["Sb", 0.6164, 0.625, 0.3243], ["Sb", 0.8836, 0.875, 0.3243], ["Ga", 0.0, 0.0, 0.278], ["In", 0.25, 0.25, 0.278], ["Ga", 0.0, 0.5, 0.278], ["In", 0.25, 0.75, 0.278], ["Ga", 0.5, 0.0, 0.278], ["In", 0.75, 0.25, 0.278], ["Ga", 0.5, 0.5, 0.278], ["In", 0.75, 0.75, 0.278], ["Sb", 0.1164, 0.375, 0.2316], ["Sb", 0.3836, 0.125, 0.2316], ["Sb", 0.1164, 0.875, 0.2316], ["Sb", 0.3836, 0.625, 0.2316], ["Sb", 0.6164, 0.375, 0.2316], ["Sb", 0.8836, 0.125, 0.2316], ["Sb", 0.6164, 0.875, 0.2316], ["Sb", 0.8836, 0.625, 0.2316], ["Ga", 0.0, 0.25, 0.1853], ["In", 0.25, 0.0, 0.1853], ["Ga", 0.0, 0.75, 0.1853], ["In", 0.25, 0.5, 0.1853], ["Ga", 0.5, 0.25, 0.1853], ["In", 0.75, 0.0, 0.1853], ["Ga", 0.5, 0.75, 0.1853], ["In", 0.75, 0.5, 0.1853], ["Sb", 0.1164, 0.125, 0.139], ["Sb", 0.3836, 0.375, 0.139], ["Sb", 0.1164, 0.625, 0.139], ["Sb", 0.3836, 0.875, 0.139], ["Sb", 0.6164, 0.125, 0.139], ["Sb", 0.8836, 0.375, 0.139], ["Sb", 0.6164, 0.625, 0.139], ["Sb", 0.8836, 0.875, 0.139], ["Ga", 0.9943, 0.0101, 0.0938], ["In", 0.2568, 0.2408, 0.0915], ["Ga", 0.9971, 0.5064, 0.0917], ["In", 0.2512, 0.7469, 0.0917], ["Ga", 0.4988, 0.0014, 0.0894], ["In", 0.7574, 0.2414, 0.0944], ["Ga", 0.4977, 0.504, 0.0924], ["In", 0.7494, 0.7468, 0.0894], ["Sb", 0.115, 0.3716, 0.0514], ["Sb", 0.3869, 0.1266, 0.039], ["Sb", 0.1165, 0.8893, 0.0517], ["Sb", 0.3847, 0.6238, 0.0425], ["Sb", 0.6228, 0.368, 0.0513], ["Sb", 0.884, 0.1286, 0.0424], ["Sb", 0.6163, 0.8766, 0.042], ["Sb", 0.886, 0.6265, 0.0404], ["Ga", 0.9853, 0.2835, 0.0005], ["In", 0.2531, 0.9816, 0.9957], ["Ga", 0.982, 0.7982, 0.0044], ["In", 0.2521, 0.48, 0.0033], ["Ga", 0.5562, 0.2256, 0.001], ["In", 0.7607, 0.995, 0.9943], ["Ga", 0.4692, 0.7813, 0.9976], ["In", 0.7683, 0.4601, 0.0019], ["O", 0.9717, 0.9387, 0.5536], ["O", 0.8878, 0.8979, 0.4734], ["Y", 0.3162, 0.5716, 0.6342], ["O", 0.2424, 0.3638, 0.7673], ["O", 0.5268, 0.132, 0.7775], ["Y", 0.8657, 0.0349, 0.5165], ["Y", 0.5692, 0.0904, 0.6297], ["Si", 0.1732, 0.3679, 0.6], ["Y", 0.774, 0.2668, 0.5701], ["O", 0.4006, 0.7456, 0.8516], ["O", 0.9048, 0.1778, 0.7247], ["O", 0.7675, 0.9197, 0.5493], ["Y", 0.0817, 0.2735, 0.8631], ["O", 0.4596, 0.1864, 0.5964], ["O", 0.9259, 0.9707, 0.7626], ["O", 0.29, 0.8781, 0.4981], ["O", 0.1132, 0.3551, 0.5583], ["O", 0.6994, 0.3307, 0.8521], ["O", 0.512, 0.7311, 0.9487], ["Y", 0.6131, 0.2208, 0.7166], ["O", 0.7033, 0.4889, 0.6517], ["O", 0.7113, 0.7213, 0.7514], ["O", 0.6119, 0.6987, 0.5885], ["Si", 0.1346, 0.4099, 0.7897], ["Y", 0.6431, 0.1841, 0.821], ["Y", 0.7541, 0.5229, 0.5112], ["O", 0.398, 0.7335, 0.6347], ["O", 0.8862, 0.9527, 0.8676], ["Si", 0.1453, 0.6745, 0.9546], ["O", 0.634, 0.9265, 0.6031], ["O", 0.0674, 0.2041, 0.9681], ["O", 0.3343, 0.0999, 0.7558], ["Y", 0.0756, 0.2019, 0.5292], ["Y", 0.387, 0.4361, 0.7329], ["O", 0.8364, 0.9602, 0.6244], ["O", 0.7945, 0.1016, 0.8208], ["O", 0.4502, 0.9624, 0.6438], ["Si", 0.0422, 0.9888, 0.7806], ["Si", 0.728, 0.3648, 0.6501], ["O", 0.0743, 0.624, 0.9159], ["O", 0.21, 0.2034, 0.7006], ["Y", 0.6201, 0.8673, 0.7372], ["Y", 0.6037, 0.3794, 0.904], ["O", 0.0456, 0.0943, 0.8084], ["Y", 0.65, 0.6397, 0.9271], ["O", 0.5722, 0.5398, 0.5062], ["O", 0.6553, 0.1388, 0.8834], ["O", 0.012, 0.8689, 0.6629], ["Y", 0.2557, 0.4788, 0.5349], ["Y", 0.0485, 0.7279, 0.6277], ["O", 0.1461, 0.861, 0.5965], ["O", 0.2571, 0.6787, 0.9321], ["O", 0.6279, 0.1098, 0.9837], ["O", 0.0073, 0.8043, 0.8921], ["O", 0.4713, 0.1708, 0.6775], ["O", 0.899, 0.2655, 0.8616], ["Y", 0.3557, 0.0526, 0.6933], ["O", 0.2475, 0.2183, 0.5114], ["O", 0.127, 0.0053, 0.7458], ["Y", 0.8441, 0.0295, 0.6909], ["Y", 0.0265, 0.5497, 0.7091], ["O", 0.8266, 0.657, 0.9181], ["O", 0.1433, 0.0968, 0.5716], ["O", 0.0907, 0.5206, 0.7725], ["O", 0.637, 0.2949, 0.6281], ["Y", 0.7907, 0.6144, 0.6162], ["O", 0.7702, 0.8844, 0.7097], ["O", 0.8338, 0.4672, 0.8755], ["O", 0.9768, 0.617, 0.8523], ["O", 0.5266, 0.2976, 0.9553], ["O", 0.5846, 0.5442, 0.8822], ["O", 0.6892, 0.4837, 0.9495], ["O", 0.3645, 0.8706, 0.9757], ["O", 0.1261, 0.2988, 0.6366], ["O", 0.1656, 0.5757, 0.4921], ["O", 0.3619, 0.5703, 0.5664], ["Si", 0.6408, 0.6341, 0.7729], ["Y", 0.3515, 0.746, 0.7052], ["O", 0.6846, 0.0944, 0.6825], ["O", 0.13, 0.575, 0.9824], ["O", 0.0113, 0.7202, 0.7321], ["Y", 0.8273, 0.1056, 0.8857], ["O", 0.7006, 0.6973, 0.6616], ["O", 0.0888, 0.786, 0.5091], ["O", 0.0913, 0.781, 0.968], ["O", 0.6496, 0.9189, 0.7979], ["O", 0.7559, 0.3287, 0.6948], ["O", 0.0784, 0.8878, 0.8082], ["Si", 0.4376, 0.0404, 0.7731], ["Si", 0.1827, 0.3162, 0.6811], ["O", 0.75, 0.9875, 0.9318], ["O", 0.3463, 0.4969, 0.8666], ["O", 0.5182, 0.372, 0.7009], ["O", 0.8379, 0.3391, 0.6254], ["Y", 0.1857, 0.1772, 0.7682], ["O", 0.1774, 0.4952, 0.6063], ["Y", 0.3706, 0.2713, 0.9313], ["O", 0.4882, 0.9257, 0.8909], ["O", 0.3702, 0.4175, 0.4898], ["Y", 0.3739, 0.8062, 0.9151], ["Y", 0.9441, 0.2687, 0.6737], ["Y", 0.8177, 0.9163, 0.8089], ["O", 0.3894, 0.5792, 0.6992], ["O", 0.6731, 0.104, 0.4854], ["O", 0.9, 0.3814, 0.9743], ["O", 0.8752, 0.8633, 0.9779], ["O", 0.7222, 0.1025, 0.584], ["Y", 0.9264, 0.7691, 0.5288], ["O", 0.0597, 0.3026, 0.7908], ["Y", 0.5623, 0.8027, 0.6399], ["O", 0.2893, 0.387, 0.6755], ["O", 0.9141, 0.7099, 0.586], ["O", 0.2872, 0.4177, 0.9489], ["Y", 0.1221, 0.849, 0.7116], ["Si", 0.1168, 0.1361, 0.9337], ["O", 0.4786, 0.4938, 0.6287], ["O", 0.4664, 0.9635, 0.7361], ["Y", 0.6356, 0.808, 0.5422], ["Si", 0.3895, 0.9225, 0.5236], ["Y", 0.3371, 0.0674, 0.8673], ["Y", 0.449, 0.3197, 0.6401], ["Y", 0.3444, 0.3544, 0.8301], ["Y", 0.0676, 0.9551, 0.8719], ["O", 0.409, 0.1083, 0.9213], ["O", 0.8574, 0.3836, 0.803], ["O", 0.2584, 0.1923, 0.8289], ["O", 0.2049, 0.2029, 0.908], ["O", 0.4554, 0.3037, 0.8765], ["Y", 0.0293, 0.6932, 0.7938], ["O", 0.2949, 0.327, 0.592], ["O", 0.9342, 0.6268, 0.6599], ["O", 0.9049, 0.1868, 0.5423], ["O", 0.0253, 0.113, 0.8993], ["Si", 0.7484, 0.9779, 0.5919], ["O", 0.2657, 0.9037, 0.6802], ["O", 0.7103, 0.2618, 0.769], ["Si", 0.0532, 0.6946, 0.8763], ["Y", 0.2708, 0.8231, 0.8176], ["O", 0.4718, 0.8322, 0.5345], ["Y", 0.3188, 0.157, 0.5639], ["O", 0.0795, 0.3761, 0.7004], ["O", 0.152, 0.7113, 0.8467], ["O", 0.7072, 0.5617, 0.8035], ["O", 0.188, 0.6868, 0.6675], ["O", 0.7533, 0.3442, 0.5122], ["O", 0.6941, 0.7712, 0.8743], ["Y", 0.5685, 0.5697, 0.6806], ["Y", 0.5551, 0.8412, 0.8417], ["O", 0.9605, 0.1175, 0.6511], ["Y", 0.1439, 0.9352, 0.536], ["O", 0.8708, 0.5411, 0.7304], ["Y", 0.0121, 0.9908, 0.614], ["Y", 0.2111, 0.5019, 0.9015], ["Y", 0.3096, 0.8728, 0.6189], ["O", 0.1648, 0.0221, 0.9452], ["Y", 0.8021, 0.6377, 0.8493], ["Y", 0.8378, 0.8371, 0.9152], ["O", 0.242, 0.9265, 0.8702], ["Y", 0.7554, 0.4358, 0.7543], ["O", 0.408, 0.9724, 0.8125], ["O", 0.2457, 0.7781, 0.7565], ["O", 0.3262, 0.9717, 0.5621], ["O", 0.7528, 0.7185, 0.5071], ["Y", 0.9349, 0.4968, 0.9252], ["Y", 0.894, 0.2092, 0.7848], ["Si", 0.8228, 0.3651, 0.848], ["O", 0.719, 0.5115, 0.5698], ["O", 0.8748, 0.7534, 0.8092], ["O", 0.6102, 0.5434, 0.7409], ["O", 0.1718, 0.415, 0.836], ["O", 0.0445, 0.0523, 0.4925], ["Y", 0.5358, 0.5525, 0.5708], ["O", 0.4398, 0.4548, 0.7936], ["O", 0.0631, 0.4039, 0.9031], ["Y", 0.4681, 0.5799, 0.8377], ["O", 0.5462, 0.6976, 0.7948], ["Y", 0.5724, 0.0499, 0.9259], ["Y", 0.8355, 0.7218, 0.7064], ["O", 0.5227, 0.7605, 0.7008], ["O", 0.9255, 0.5724, 0.5071], ["O", 0.4503, 0.026, 0.5062]]}, "structure_after_r2scan": {"lattice_angstrom": [[12.697, 0.0, 0.0], [0.0, 12.697, 0.0], [0.0, 0.0, 34.258]], "sites_fractional": [["Ga", 0.9877, 0.964, 0.4481], ["In", 0.2831, 0.2771, 0.4616], ["Ga", 0.021, 0.5308, 0.4733], ["In", 0.2043, 0.7229, 0.4732], ["Ga", 0.5348, 0.0436, 0.4699], ["In", 0.723, 0.2377, 0.4675], ["Ga", 0.4737, 0.4812, 0.4706], ["In", 0.7693, 0.7662, 0.4509], ["Sb", 0.1066, 0.3729, 0.424], ["Sb", 0.4014, 0.1359, 0.4177], ["Sb", 0.1272, 0.8559, 0.4109], ["Sb", 0.3743, 0.6282, 0.4261], ["Sb", 0.6065, 0.3754, 0.4195], ["Sb", 0.8768, 0.129, 0.4176], ["Sb", 0.601, 0.8791, 0.4211], ["Sb", 0.9011, 0.624, 0.4139], ["Ga", 0.0, 0.2509, 0.3719], ["In", 0.2572, 0.0052, 0.3725], ["Ga", 0.0005, 0.7503, 0.3657], ["In", 0.2469, 0.4995, 0.3757], ["Ga", 0.5047, 0.2544, 0.3681], ["In", 0.7433, 0.9973, 0.3727], ["Ga", 0.4912, 0.7449, 0.3736], ["In", 0.7501, 0.4987, 0.3726], ["Sb", 0.1164, 0.125, 0.3243], ["Sb", 0.3836, 0.375, 0.3243], ["Sb", 0.1164, 0.625, 0.3243], ["Sb", 0.3836, 0.875, 0.3243], ["Sb", 0.6164, 0.125, 0.3243], ["Sb", 0.8836, 0.375, 0.3243], ["Sb", 0.6164, 0.625, 0.3243], ["Sb", 0.8836, 0.875, 0.3243], ["Ga", 0.0, 0.0, 0.278], ["In", 0.25, 0.25, 0.278], ["Ga", 0.0, 0.5, 0.278], ["In", 0.25, 0.75, 0.278], ["Ga", 0.5, 0.0, 0.278], ["In", 0.75, 0.25, 0.278], ["Ga", 0.5, 0.5, 0.278], ["In", 0.75, 0.75, 0.278], ["Sb", 0.1164, 0.375, 0.2316], ["Sb", 0.3836, 0.125, 0.2316], ["Sb", 0.1164, 0.875, 0.2316], ["Sb", 0.3836, 0.625, 0.2316], ["Sb", 0.6164, 0.375, 0.2316], ["Sb", 0.8836, 0.125, 0.2316], ["Sb", 0.6164, 0.875, 0.2316], ["Sb", 0.8836, 0.625, 0.2316], ["Ga", 0.0, 0.25, 0.1853], ["In", 0.25, 0.0, 0.1853], ["Ga", 0.0, 0.75, 0.1853], ["In", 0.25, 0.5, 0.1853], ["Ga", 0.5, 0.25, 0.1853], ["In", 0.75, 0.0, 0.1853], ["Ga", 0.5, 0.75, 0.1853], ["In", 0.75, 0.5, 0.1853], ["Sb", 0.1164, 0.125, 0.139], ["Sb", 0.3836, 0.375, 0.139], ["Sb", 0.1164, 0.625, 0.139], ["Sb", 0.3836, 0.875, 0.139], ["Sb", 0.6164, 0.125, 0.139], ["Sb", 0.8836, 0.375, 0.139], ["Sb", 0.6164, 0.625, 0.139], ["Sb", 0.8836, 0.875, 0.139], ["Ga", 0.9995, 0.0072, 0.0923], ["In", 0.257, 0.2407, 0.092], ["Ga", 0.9978, 0.5054, 0.0942], ["In", 0.2488, 0.7502, 0.0907], ["Ga", 0.4999, 0.003, 0.0894], ["In", 0.7553, 0.2421, 0.0929], ["Ga", 0.4978, 0.5051, 0.0921], ["In", 0.7458, 0.7504, 0.0908], ["Sb", 0.1124, 0.3719, 0.0534], ["Sb", 0.3954, 0.1345, 0.0389], ["Sb", 0.1237, 0.8946, 0.0469], ["Sb", 0.3879, 0.6279, 0.042], ["Sb", 0.6212, 0.3703, 0.0482], ["Sb", 0.8856, 0.1266, 0.0417], ["Sb", 0.6193, 0.8805, 0.0417], ["Sb", 0.8883, 0.6297, 0.0453], ["Ga", 0.9867, 0.283, 0.0014], ["In", 0.2672, 0.9988, 0.9931], ["Ga", 0.9861, 0.7873, 0.0057], ["In", 0.2679, 0.4651, 0.0087], ["Ga", 0.5647, 0.2259, 0.9961], ["In", 0.7687, 0.9889, 0.9922], ["Ga", 0.4737, 0.7866, 0.9962], ["In", 0.7793, 0.4674, 0.0061], ["O", 0.9531, 0.9161, 0.5528], ["O", 0.8794, 0.8798, 0.473], ["Y", 0.2963, 0.5506, 0.636], ["O", 0.2377, 0.3514, 0.7672], ["O", 0.5336, 0.0975, 0.7735], ["Y", 0.8504, 0.0132, 0.5152], ["Y", 0.5461, 0.069, 0.6314], ["Si", 0.1606, 0.3452, 0.5976], ["Y", 0.7688, 0.2439, 0.5749], ["O", 0.3889, 0.7341, 0.8553], ["O", 0.8878, 0.1475, 0.7237], ["O", 0.7413, 0.9131, 0.5488], ["Y", 0.0678, 0.2547, 0.8558], ["O", 0.4445, 0.1719, 0.5988], ["O", 0.9531, 0.9374, 0.761], ["O", 0.2741, 0.8712, 0.496], ["O", 0.0966, 0.334, 0.5569], ["O", 0.6868, 0.3183, 0.8518], ["O", 0.5205, 0.7418, 0.9474], ["Y", 0.6, 0.193, 0.7187], ["O", 0.6909, 0.4805, 0.6614], ["O", 0.6611, 0.6921, 0.7462], ["O", 0.5771, 0.6872, 0.5877], ["Si", 0.1301, 0.4016, 0.7888], ["Y", 0.6146, 0.1749, 0.8237], ["Y", 0.7452, 0.5061, 0.5168], ["O", 0.3577, 0.7215, 0.6367], ["O", 0.8956, 0.9346, 0.8647], ["Si", 0.1533, 0.647, 0.9506], ["O", 0.6119, 0.9091, 0.6043], ["O", 0.0709, 0.2086, 0.9685], ["O", 0.3358, 0.1075, 0.7563], ["Y", 0.0628, 0.1811, 0.5292], ["Y", 0.3861, 0.43, 0.7378], ["O", 0.8163, 0.9406, 0.6231], ["O", 0.7797, 0.076, 0.8151], ["O", 0.4214, 0.9474, 0.6439], ["Si", 0.0489, 0.9866, 0.7861], ["Si", 0.7139, 0.3562, 0.6541], ["O", 0.086, 0.5996, 0.9108], ["O", 0.1971, 0.189, 0.6986], ["Y", 0.6036, 0.86, 0.7318], ["Y", 0.6444, 0.3946, 0.9082], ["O", 0.0226, 0.0981, 0.8072], ["Y", 0.6526, 0.6502, 0.9245], ["O", 0.5642, 0.5188, 0.5101], ["O", 0.6554, 0.1138, 0.8809], ["O", 0.9878, 0.8802, 0.6664], ["Y", 0.2424, 0.4658, 0.536], ["Y", 0.0205, 0.7278, 0.6326], ["O", 0.1186, 0.8501, 0.5986], ["O", 0.2635, 0.6839, 0.9332], ["O", 0.6338, 0.1077, 0.981], ["O", 0.0259, 0.7907, 0.895], ["O", 0.457, 0.1486, 0.6787], ["O", 0.8827, 0.2477, 0.8563], ["Y", 0.3324, 0.0406, 0.6944], ["O", 0.233, 0.1986, 0.5107], ["O", 0.1399, 0.0048, 0.7529], ["Y", 0.8324, 0.0023, 0.6878], ["Y", 0.0237, 0.5416, 0.7048], ["O", 0.8333, 0.6545, 0.9122], ["O", 0.1302, 0.0775, 0.572], ["O", 0.0922, 0.5128, 0.7699], ["O", 0.6212, 0.2872, 0.6332], ["Y", 0.7719, 0.6102, 0.6225], ["O", 0.7759, 0.8719, 0.7281], ["O", 0.8168, 0.452, 0.8744], ["O", 0.9744, 0.6192, 0.8491], ["O", 0.5491, 0.2993, 0.9481], ["O", 0.571, 0.5374, 0.8884], ["O", 0.7223, 0.4984, 0.9492], ["O", 0.373, 0.8799, 0.9755], ["O", 0.1139, 0.2813, 0.6355], ["O", 0.1553, 0.5617, 0.4921], ["O", 0.3498, 0.5513, 0.5692], ["Si", 0.6096, 0.6073, 0.776], ["Y", 0.3207, 0.7345, 0.706], ["O", 0.6608, 0.047, 0.6873], ["O", 0.1563, 0.5306, 0.9698], ["O", 0.0053, 0.7076, 0.7308], ["Y", 0.8219, 0.0836, 0.8785], ["O", 0.6698, 0.6985, 0.6622], ["O", 0.0796, 0.7658, 0.5104], ["O", 0.0843, 0.7319, 0.9724], ["O", 0.635, 0.884, 0.7932], ["O", 0.7461, 0.3066, 0.6968], ["O", 0.0931, 0.8967, 0.8163], ["Si", 0.4271, 0.027, 0.7713], ["Si", 0.1706, 0.3032, 0.6793], ["O", 0.7537, 0.9721, 0.9303], ["O", 0.3498, 0.4184, 0.8824], ["O", 0.4994, 0.3388, 0.7069], ["O", 0.8225, 0.3336, 0.6283], ["Y", 0.1766, 0.1737, 0.7666], ["O", 0.1681, 0.4718, 0.6034], ["Y", 0.3922, 0.273, 0.9235], ["O", 0.4843, 0.9263, 0.886], ["O", 0.3609, 0.4035, 0.4919], ["Y", 0.3651, 0.8136, 0.9145], ["Y", 0.9266, 0.2531, 0.6755], ["Y", 0.8081, 0.9001, 0.796], ["O", 0.3704, 0.5697, 0.7024], ["O", 0.6625, 0.0932, 0.4883], ["O", 0.9018, 0.3837, 0.9766], ["O", 0.8859, 0.856, 0.9766], ["O", 0.6971, 0.0894, 0.5897], ["Y", 0.9181, 0.7431, 0.5297], ["O", 0.0503, 0.299, 0.788], ["Y", 0.5263, 0.7883, 0.6374], ["O", 0.2769, 0.3748, 0.6746], ["O", 0.8982, 0.6935, 0.5886], ["O", 0.3003, 0.3711, 0.9617], ["Y", 0.0892, 0.8589, 0.7172], ["Si", 0.1236, 0.1527, 0.932], ["O", 0.467, 0.4843, 0.6345], ["O", 0.4372, 0.9427, 0.7353], ["Y", 0.62, 0.7892, 0.541], ["Si", 0.374, 0.9131, 0.5216], ["Y", 0.3529, 0.062, 0.8668], ["Y", 0.438, 0.3043, 0.6447], ["Y", 0.3306, 0.3226, 0.8293], ["Y", 0.0789, 0.9489, 0.8785], ["O", 0.4122, 0.1047, 0.9248], ["O", 0.843, 0.3732, 0.8005], ["O", 0.2283, 0.1735, 0.8293], ["O", 0.2019, 0.2342, 0.9073], ["O", 0.449, 0.2158, 0.8546], ["Y", 0.0426, 0.6763, 0.7905], ["O", 0.281, 0.304, 0.5895], ["O", 0.9067, 0.6281, 0.6655], ["O", 0.8943, 0.1547, 0.5478], ["O", 0.0343, 0.1151, 0.8983], ["Si", 0.7244, 0.9637, 0.5924], ["O", 0.2347, 0.8886, 0.6822], ["O", 0.6922, 0.25, 0.7706], ["Si", 0.0618, 0.6816, 0.8746], ["Y", 0.2652, 0.8219, 0.8183], ["O", 0.4631, 0.8256, 0.5271], ["Y", 0.3125, 0.1385, 0.5618], ["O", 0.0677, 0.3623, 0.6991], ["O", 0.1563, 0.6992, 0.8435], ["O", 0.7006, 0.5469, 0.8008], ["O", 0.1492, 0.6433, 0.6672], ["O", 0.7473, 0.3263, 0.5185], ["O", 0.6887, 0.7533, 0.8711], ["Y", 0.5524, 0.5744, 0.6855], ["Y", 0.5478, 0.8196, 0.8406], ["O", 0.9292, 0.1109, 0.6467], ["Y", 0.1273, 0.9173, 0.5352], ["O", 0.863, 0.5247, 0.7325], ["Y", 0.9916, 0.9867, 0.6103], ["Y", 0.1928, 0.4315, 0.9139], ["Y", 0.2796, 0.8639, 0.6199], ["O", 0.1806, 0.0404, 0.9419], ["Y", 0.8011, 0.6316, 0.843], ["Y", 0.853, 0.8274, 0.9139], ["O", 0.2503, 0.9154, 0.8748], ["Y", 0.7379, 0.4211, 0.7524], ["O", 0.3945, 0.9621, 0.8109], ["O", 0.2133, 0.7647, 0.7592], ["O", 0.3114, 0.9502, 0.5621], ["O", 0.7437, 0.7021, 0.5085], ["Y", 0.9211, 0.4926, 0.9235], ["Y", 0.8708, 0.1952, 0.7828], ["Si", 0.8098, 0.351, 0.8449], ["O", 0.7057, 0.5072, 0.5754], ["O", 0.8646, 0.7315, 0.7952], ["O", 0.5695, 0.5134, 0.746], ["O", 0.165, 0.4046, 0.8353], ["O", 0.0328, 0.0325, 0.4935], ["Y", 0.5213, 0.5318, 0.5741], ["O", 0.4118, 0.4529, 0.8017], ["O", 0.034, 0.382, 0.9009], ["Y", 0.4339, 0.5604, 0.8499], ["O", 0.5258, 0.6613, 0.805], ["Y", 0.5746, 0.0344, 0.9256], ["Y", 0.827, 0.6974, 0.7216], ["O", 0.4911, 0.7518, 0.6994], ["O", 0.9159, 0.5567, 0.5079], ["O", 0.4295, 0.0249, 0.5079]]}, "definitions": "The barrier for holes is the channel's valence edge less the insulator's, and that for electrons is the insulator's conduction edge less the channel's. By our own rule, the glass's valence edge passes over one filled level for every 20 anions, which in oxides usually puts it 0.2 to 0.7 eV under the highest, and with nitrogen can put it further. Its conduction edge passes over up to as many empty levels that are spread over fewer than ten atoms.", "notes_on_the_results": {"caveats": ["The channel has next to no gap in this calculation, and any that the real one has would lower the barrier for electrons."]}, "run_times": ["r²SCAN and HSE06 on the channel's crystal in our DFT code (8 atoms): 296 s on 16 vCPUs (Intel Xeon).", "melt, quench and vibrations of the glass with PET-MAD, 6 runs (104 atoms): 2,905 to 3,006 s each on 4 vCPUs (AMD EPYC).", "r²SCAN relaxation of the glass in our DFT code, 6 runs (104 atoms): 149 to 583 s each on 16 vCPUs (AMD EPYC, Intel Xeon).", "levels of the glass in our DFT code, once with HSE06 and twice with dielectric-dependent PBE0, 6 runs (104 atoms): 224 to 432 s each on 16 vCPUs (AMD EPYC, Intel Xeon).", "melt and quench of the insulator on the channel with PET-MAD, 10 runs (269 atoms): 813 to 1,860 s each on 16 vCPUs (AMD EPYC).", "r²SCAN relaxation of the stack in our DFT code, 10 runs (269 atoms): 345 to 575 s each on 16 vCPUs (AMD EPYC, Intel Xeon)."]}